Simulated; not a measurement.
{"property": "migration barrier of a dopant or an impurity", "host": "La2O3", "host_structure": "hexagonal", "guest": "Ru", "defect": "interstitial Ru", "charge": 2, "unpaired_electrons": 0, "choice_of_charge": "A rough first look in r²SCAN tried the charges +4, +3, +2 and +1. This one was taken as the lowest of those over part of the gap. It needn't be the stable one at a given Fermi level.", "definition": "The highest point of the lowest path that was found on which the guest can travel without end in at least one direction, counted from the defect's lowest form (a form is a relaxed local minimum), at a fixed charge and spin. As for diffusion in equilibrium, the path needn't pass through that form, though a guest that starts there has to get out of it first. The guest may take a host atom's site while that atom stays beside it (within 3.3 Å for the lowest form, unless the path has a lower one, and about 4.7 Å on the way, or 0.3 Å more in the larger cell). It leaves out the energy to form the defect, and any trapping at others.", "method": "Plane-wave PAW DFT in our DFT code, on the host's r²SCAN lattice, with the supercell fixed and all atoms free. Forms were relaxed from many starts and joined by climbing-image elastic bands, in r²SCAN at 420 eV, in 90 sites with one mean-value k-point. The search then went on from its low forms and hops in 240 sites with the Γ point. In all it took 211 relaxations and 162 bands in r²SCAN. r²SCAN's barrier is from single points on the deciding structures, at 520 eV with one mean-value k-point. HSE06's adds to each of those the change from r²SCAN to HSE06 in the 90-site cell, where both relaxed the forms and the bands. HSE06 had no search of its own. The barrier has no spin polarisation. Single points at 420 eV, with the searches' k-points, then tested the lowest form and the highest saddle against r²SCAN's triplet and, if that lay under 2.5 eV above, against a start with opposite spins. Warnings about magnetism can come from those. A charged cell has a uniform background, and no correction, which would nearly cancel in a barrier. There is no zero-point, thermal, spin–orbit or added dispersion term.", "known_errors": "Against measured barriers of interstitials, r²SCAN missed 13 in covalent semiconductors, mostly silicon, by 0.11 eV on average (at worst 0.75 too low); 5 of H, Li and He in TiO₂, SnO₂ and In₂O₃ by 0.42 eV on average (at worst 1.15 too low); and 10 loosely measured ones, most in nitrides, by 0.43 eV on average (at worst 1.15 too low). HSE06 did about as well. None was of a halogen or in HfO₂, ZrO₂ or Al₂O₃, and a measured barrier can include trapping or be along a harder direction. The search can miss a lower form or path. A second one, with other random starts and twice the effort, moved 3 of 97 barriers by over 0.1 eV. VASP, on the same structures, came within 0.02 eV of 18 r²SCAN barriers of closed-shell defects in hosts with a gap, on average, and 0.11 at worst.", "doubts": ["Some of these results are doubtful; see the notes after them."], "migration_barrier_eV": {"r2SCAN": 3.31, "HSE06": 3.24}, "r2SCAN_barrier_is_for_travel": "within the (0 0 1) plane", "directions": {"about": "These are r²SCAN's as relaxed, and those by extent count from form A. Directions and planes are in the conventional cell, and stand for their equivalents, which together may span more dimensions than one path does. All but the lowest had a lighter search, and so are upper bounds.", "r2SCAN_barriers_by_extent_of_travel_eV": {"within the (0 0 1) plane": 3.32, "in all three dimensions": 3.86}}, "path": {"about": "Structures and energies here are r²SCAN's as relaxed, before the final single points, and energies count from form A. A letter stands for all of a form's copies by symmetry, and a hop may be taken either way. Up to five of the lowest forms are listed, with those on the path. Other atoms than those named may lie well off their sites.", "forms": {"A": {"r2SCAN_energy_eV": 0.0, "is": "Ru between the sites. Nearest to the guest are 6 O at 2.19 Å."}, "B": {"r2SCAN_energy_eV": 2.0, "is": "Ru between the sites. Nearest to the guest are 5 O at 1.97 to 2.27 Å."}, "C": {"r2SCAN_energy_eV": 2.31, "is": "Ru between the sites. Nearest to the guest are 4 O at 2.00 to 2.02 Å."}, "D": {"r2SCAN_energy_eV": 2.32, "is": "Ru between the sites. Nearest to the guest are 4 O at 1.92 to 2.15 Å."}, "E": {"r2SCAN_energy_eV": 2.85, "is": "Ru between the sites, with a displaced La atom 2.7 Å from it. Nearest to the guest are 6 O at 2.13 to 2.29 Å."}, "F": {"r2SCAN_energy_eV": 3.08, "is": "Ru between the sites. Nearest to the guest are 6 O at 2.12 to 2.28 Å."}}, "hops": [{"hop": 1, "between": ["A", "F"], "largest_moves": "Ru by 2.0 Å, O by 1.0 Å and O by 1.0 Å", "r2SCAN_energies_along_it_eV": [0.0, 0.3, 1.07, 2.24, 2.91, 3.32, 3.18, 3.08], "is_the_highest": true}], "a_sequence_of_hops_that_repeats": [1, 1], "at_the_highest_saddle": "Nearest to the guest are 4 O at 2.02 to 2.12 Å."}, "other_spins_with_energies_over_this_lowest_form": [{"unpaired_electrons": 2, "lowest_form_eV": {"r2SCAN": 1.01, "HSE06": 1.01}, "top_of_its_path_eV": {"r2SCAN": 2.71, "HSE06": 2.69}}], "r2SCAN_as_relaxed_by_sites_in_the_supercell_eV": {"90": 3.39, "240": 3.31, "90, for the larger cell's form and saddle": 3.39}, "structures": {"about": "The cells are the host's r²SCAN ones. The atoms are those within 4.5 Å of the guest, in Å from it, as r²SCAN relaxed them. The saddle needn't lie beside the lowest form.", "space_group": "P-3m1 (164)", "conventional_cell_ang": [[3.936, 0.0, 0.0], [-1.968, 3.408, 0.0], [0.0, 0.0, 6.124]], "supercell_ang": [[15.743, 0.0, 0.0], [-7.872, 13.634, 0.0], [0.0, 0.0, 18.372]], "lowest_form": ["Ru 0.00 0.00 0.00", "O 0.00 2.01 0.87", "O 0.00 -2.01 -0.87", "O 1.74 1.00 -0.87", "O -1.74 1.01 -0.87", "O -1.74 -1.01 0.87", "O 1.74 -1.01 0.87", "La -2.05 -1.18 -1.75", "La 0.00 2.37 -1.75", "La 2.05 -1.18 -1.75", "La 0.00 -2.37 1.75", "La -2.05 1.18 1.75", "La 2.05 1.18 1.75", "O 0.00 0.00 3.33", "O 0.00 0.00 -3.33"], "highest_saddle": ["Ru 0.00 0.00 0.00", "O 1.15 -0.28 -1.64", "O -0.70 0.68 1.85", "O 0.85 -1.84 0.57", "O -2.04 -0.20 -0.54", "La -0.82 0.92 -2.38", "O -0.64 2.56 -0.72", "La 1.45 -0.31 2.32", "O 3.07 0.67 0.89", "La -2.75 -0.41 1.76", "La 1.22 -2.64 -1.68", "La -0.69 3.04 1.65", "O -0.97 -1.61 -3.18", "La 3.27 0.80 -1.54", "O -0.70 -1.84 3.28", "O -2.71 -2.62 0.93", "O -0.69 -3.78 -0.89", "La -2.62 -2.56 -1.50", "La -0.69 -3.67 1.56", "O 1.22 2.22 -3.20", "O 1.52 2.06 3.19", "O 1.23 4.17 0.91"]}, "notes_on_the_results": {"doubts": ["If the spin changes on the way, to 2 unpaired electrons, the barrier in r²SCAN could be as low as 2.71 eV. The crossing between the spins wasn't calculated.", "If the spin changes on the way, to 2 unpaired electrons, the barrier in HSE06 could be as low as 2.69 eV. The crossing between the spins wasn't calculated."]}, "warnings_in_any_run_including_those_set_aside": {"cutoff_below_recommended": "The cutoff of 420 eV is below the recommended 500 eV.", "changed_orbitals": "An atom's p, d or f electrons moved to other orbitals or atoms between two SCF runs.", "neb_electronic_states": "The barrier may be based on energies from two different electronic states.", "neb_end_point": "The last end point is at least 0.090 eV higher than another geometry on the same side of the energy maximum, so the barrier from this end point is underestimated.", "changed_spin": "The magnetic moment of an atom or the cell changed by 0.5 Bohr magnetons between two SCF runs.", "lost_moment": "An atom or the cell lost its initial magnetic moment.", "excitonic_instability": "At image 5: This calculation may have missed a lower-energy state that has a band gap or unpaired electrons."}, "run_times": ["a first look at one charge, with several r²SCAN relaxations side by side, in our DFT code (91 atoms): 853 s on 16 vCPUs (AMD EPYC).", "a stretch of the search, which is many r²SCAN relaxations and elastic bands, in our DFT code, 12 runs (91 to 241 atoms): 1,308 to 7,440 s each on 16 vCPUs (AMD EPYC).", "r²SCAN single point, in our DFT code, 7 runs (91 atoms): 17 to 67 s each on 16 vCPUs (AMD EPYC).", "r²SCAN single point, at the higher cutoff and on the finer mesh, in our DFT code, 5 runs (241 atoms): 126 to 275 s each on 16 vCPUs (AMD EPYC).", "relaxations in r²SCAN and then in HSE06, in our DFT code, 2 runs (91 atoms): 149 to 341 s each on 16 vCPUs (AMD EPYC).", "elastic bands in r²SCAN and then in HSE06, with their ends' relaxations, in our DFT code, 3 runs (91 atoms): 768 to 2,966 s each on 16 vCPUs (AMD EPYC).", "HSE06 single point, in our DFT code, 2 runs (91 atoms): 68 to 206 s each on 16 vCPUs (AMD EPYC).", "r²SCAN single points that test a closed shell against spin-polarised states, in our DFT code (241 atoms): 610 s on 16 vCPUs (AMD EPYC).", "r²SCAN and HSE06 single points that test a closed shell against spin-polarised states, in our DFT code, 2 runs (91 atoms): 780 to 793 s each on 16 vCPUs (AMD EPYC).", "a stretch of the search, which is many r²SCAN relaxations and elastic bands, in our DFT code (241 atoms): 5,504 s on 32 vCPUs (AMD EPYC)."]}